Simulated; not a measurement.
{"formula": "BaPd5P2", "space_group": "Immm", "property": "plasma frequency and Fermi velocity", "method": {"name": "r²SCAN", "program": "The DFT code and BoltzTraP2 26.3.1", "known_error": "In our tests on 28 metals, its plasma frequencies missed the measured ones by 13% in the median and were mostly too high, most of all in the magnets Fe and FeSn, at 1.7 and 2.6 times the measured."}, "notes": ["BoltzTraP2 interpolated the bands from 4508 irreducible k-points. The sums over the Fermi surface are at 300 K, without spin–orbit coupling. The plasma frequency is Drude's, unscreened. All electrons are taken to have one mean free path λ, which isn't calculated. Correlations that make electrons heavier are left out."], "values": {"plasma_frequency_eV": 3.49, "rms_fermi_velocity_1e5_m_per_s": 3.52, "resistivity_times_mean_free_path_1e-16_ohm_m2": 16.4, "lowest_plasma_frequency_eV": 2.27, "highest_plasma_frequency_eV": 4.52, "resistivity_times_mean_free_path_along_best_axis_1e-16_ohm_m2": 10.8, "resistivity_times_mean_free_path_along_worst_axis_1e-16_ohm_m2": 30.8}, "structure": {"cell": {"a": 4.166, "b": 6.948, "c": 9.901}, "sites": [["Ba", "2a", 0, 0, 0], ["Pd", "2d", 0.5, 0, 0.5], ["Pd", "8l", 0, 0.1937, 0.3344], ["P", "4j", 0.5, 0, 0.2669]], "relaxed_in": "r²SCAN", "starting_structure": "a calculated one from the Open Quantum Materials Database"}, "ground_state": {"method": "r²SCAN", "program": "dft", "energy_above_hull_meV_per_atom": 21, "magnetic_order": "none"}, "notes_on_the_results": {"notes": ["The plasma frequency is 4.52 eV along b, 3.32 along a and 2.27 along c, with a root mean square of 3.49. On their own k-mesh, these sums have 0.68 states per eV and atom at the Fermi level.", "The resistivity times λ is 10.8 × 10⁻¹⁶ Ω m² along b, 17.4 along a and 30.8 along c, with a harmonic mean of 16.4."]}, "run_times": {"this_property": ["r²SCAN single point with band energies (8 atoms, 288 k-points, bands at 98 k-points): 20 s on 4 vCPUs (AMD EPYC).", "r²SCAN single point with band energies, 12 runs (8 atoms, 288 k-points): from 13 s (bands at 320 k-points) to 32 s (bands at 1,127 k-points) on 16 vCPUs (AMD EPYC), summing to 3.8 min.", "BoltzTraP2, band interpolation and Boltzmann transport, 4 runs (8 atoms, 5 bands): from 4 s (98 irreducible k-points) to 17 s (1,794 irreducible k-points) on 4 vCPUs (Intel Xeon), summing to 32 s.", "BoltzTraP2, band interpolation and Boltzmann transport (8 atoms, 5 bands, 4,508 irreducible k-points): 65 s on 32 vCPUs (AMD EPYC).", "Together these used 98 vCPU-minutes."]}}